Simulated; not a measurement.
{"formula": "NaFeZr2F11", "space_group": "C2/m", "property": "band gap", "method": {"name": "HSE06, without phonons or spin–orbit coupling", "program": "dft", "known_error": "In our tests on 44 magnetic insulators of 3d metals, HSE06 missed the measured gap, mostly an edge of absorption, by 0.7 eV on average, and was usually too wide."}, "notes": ["Whether the gap is direct is judged in the zone of the magnetic cell, which is twice as large as the crystal's primitive cell and folds its bands.", "Excitations within a partly filled d shell can absorb light far below this gap.", "The remaining notes are on the crystal's structure and ground state.", "r²SCAN+U can choose the wrong magnetic order, or give one to a crystal that really has none."], "caution": "The crystal's structure or ground state is in some doubt; see the notes after the results.", "values": {"band_gap_eV": 3.8, "gap_type": "direct", "least_direct_gap_eV": 3.8, "sizes_of_the_largest_moments_within_atomic_spheres_μB": {"Fe": 3.48}}, "structure": {"cell": {"a": 9.152, "b": 6.764, "c": 7.823, "beta": 116.49}, "sites": [["Na", "2a", 0, 0, 0], ["Fe", "2c", 0, 0, 0.5], ["Zr", "4i", 0.4948, 0, 0.7654], ["F", "2d", 0, 0.5, 0.5], ["F", "4g", 0, 0.3294, 0], ["F", "4i", 0.2457, 0, 0.6514], ["F", "4i", 0.267, 0, 0.1068], ["F", "8j", 0.0188, 0.2078, 0.3094]], "relaxed_in": "r²SCAN+U (U = 2.5 eV on Fe)", "starting_structure": "a measured one from the Crystallography Open Database"}, "ground_state": {"method": "r²SCAN+U", "program": "dft", "energy_above_hull_meV_per_atom": 3, "band_gap_eV": 3.1, "magnetic_order": "antiferromagnetic", "kind_of_order_is_decided_in_this_method": false}, "notes_on_the_results": {"notes": ["The remaining notes are on the crystal's structure and ground state.", "The magnetic order is undecided, since the lowest states are too close to rank with confidence.", "The gap depends on the order: in r²SCAN+U and on the same k-points, another state, with a net moment of 4.0 μB per formula unit, has a gap that is 0.05 eV narrower."]}, "run_times": {"this_property": ["HSE06 single point with band energies (30 atoms, 12 k-points, bands at 6 k-points, spin-polarised): 85 s on 16 vCPUs (AMD EPYC)."]}}